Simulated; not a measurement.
{"formula": "Y8SiTe4Se3", "space_group": "R-3m", "property": "Bader charges", "method": {"name": "r²SCAN+rVV10, with Bader's analysis of the density", "program": "our DFT code", "known_error": "In our tests on over 100 crystals, our DFT code's and VASP's mean charges of an element differed by 0.01 e in the median, and by about 0.3 e at most, in perchlorates, where our DFT code's match a calculation with all the electrons."}, "notes": ["A Bader charge is not an oxidation state: in a salt it's usually smaller, and in an alloy it also counts how the atoms share the space.", "Our own script averages the atoms' charges, and gives any maximum of the density on a bond between two like atoms of a non-metal or metalloid to those atoms.", "Electrons between the atoms, as in an electride, count as an atom's unless the density has a maximum there.", "The values leave out spin–orbit coupling."], "values": {"mean_charges_e": {"Y": 1.67, "Si": -2.39, "Te": -1.46, "Se": -1.7}, "mean_basin_volumes_Å3": {"Y": 16.7, "Si": 34.3, "Te": 40.1, "Se": 32.1}}, "structure": {"cell": {"a": 8.347, "c": 21.091}, "sites": [["Y", "6c", 0, 0, 0.2608], ["Y", "18h", 0.1615, 0.8385, 0.0719], ["Si", "3a", 0, 0, 0], ["Te", "3b", 0, 0, 0.5], ["Te", "9d", 0.5, 0, 0.5], ["Se", "9e", 0.5, 0, 0]], "relaxed_in": "r²SCAN+rVV10", "starting_structure": "a calculated one from the Alexandria database"}, "ground_state": {"method": "r²SCAN+rVV10", "program": "our DFT code", "energy_above_hull_meV_per_atom": 12, "magnetic_order": "none"}, "run_times": {"this_property": ["Our DFT code, r²SCAN+rVV10 single point with Bader charges (16 atoms, 8×8×8 k-mesh): 29 s on 16 vCPUs (AMD EPYC)."]}}